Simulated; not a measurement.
{"formula": "YMg2Ge", "space_group": "P4/mmm", "property": "relaxed structure and formation energy", "method": {"name": "r²SCAN", "program": "dft", "known_error": "On alloys and other crystals with few anions or none in our tests, it missed measured formation enthalpies by 0.05 eV per atom and volumes by 1.5% on average. Its competing phases and elements may have used any of our builds. Put on one zero, their energies agreed within 0.13 meV per atom in nine of ten, but about one magnetic run in fifty ended in another state."}, "notes": ["A learned potential took the relaxation's first steps, and DFT finished it. No distortion of lower symmetry was looked for, except any that an order of spins or orbitals brings, so the crystal may be unstable against one.", "The hull is built from a list of measured and predicted phases of these elements, in the same method. Most of those were relaxed by a learned potential and then loosely by DFT, which in a few left the potential's cell as it was.", "In our tests the cohesive energies of 22 transition metals missed by 0.4 eV per atom on average, and a compound carries its elements' errors in proportion.", "The states at the Fermi level are averaged over about 0.1 eV.", "The formation energy is relative to hcp Y (ferromagnetic in r²SCAN, unlike the real metal; the moments lower that metal by about 40 meV per Y atom), hcp Mg and diamond Ge.", "Our list of phases has no other structure of this formula, so none was compared."], "values": {"formation_energy_eV_per_atom": -0.41, "energy_above_hull_meV_per_atom": 155, "cohesive_energy_eV_per_atom": 3.27, "band_gap_eV": 0.0, "states_at_fermi_level_per_eV_per_atom": 0.31, "unenhanced_sommerfeld_coefficient_mJ_per_K2_per_mol_of_atoms": 0.74, "density_g_per_cm3": 4.02, "volume_Å3_per_atom": 21.72, "magnetic_order": "none", "dimensions_of_bonding": 3, "is_polar": false, "nearest_neighbours_Å": {"Mg–Mg": 3.05, "Y–Ge": 3.05}, "neighbours": {"Y": "4 Ge at 3.05 Å and 8 Mg at 3.18 Å", "Mg": "4 Mg at 3.05 Å, 4 Y at 3.18 Å and 4 Ge at 3.18 Å [cuboctahedron]", "Ge": "4 Y at 3.05 Å and 8 Mg at 3.18 Å [cuboctahedron]"}, "lowest_mixture_of_other_formulas": [{"formula": "YMgGe", "space_group": "I4/mmm", "share_of_atoms": 0.75, "formation_energy_eV_per_atom": -0.754, "structure_is_by_analogy": true}, {"formula": "Mg", "share_of_atoms": 0.25}], "energy_above_that_mixture_meV_per_atom": 155}, "structure": {"cell": {"a": 4.31, "c": 4.676}, "sites": [["Y", "1a", 0, 0, 0], ["Mg", "2e", 0, 0.5, 0.5], ["Ge", "1c", 0.5, 0.5, 0]], "relaxed_in": "r²SCAN", "before_relaxation": {"source": "a calculated one from the Alexandria database", "space_group": "P4/mmm", "cell": {"a": 4.312, "c": 4.729}, "sites": [["Y", "1a", 0, 0, 0], ["Mg", "2e", 0, 0.5, 0.5], ["Ge", "1c", 0.5, 0.5, 0]]}}, "notes_on_the_results": {"notes": ["No lower state came from starting with parallel or opposed spins."]}, "run_times": {"relaxation_and_ground_state": ["The learned potential PET-MAD, first guess at the structure, which DFT may not use (4 atoms): 17 s on 4 vCPUs (AMD EPYC).", "r²SCAN single point, 12 runs: from 5 s (4 atoms, 360 k-points, light settings) to 14 s (8 atoms, 196 k-points, spin-polarised, light settings) on 4 vCPUs (Intel Xeon), summing to 1.8 min.", "r²SCAN relaxation (4 atoms, 432 k-points, 5 steps): 17 s on 4 vCPUs (Intel Xeon).", "r²SCAN relaxation (4 atoms, 2,366 k-points, 4 steps): 8 s on 16 vCPUs (Intel Xeon).", "r²SCAN single point with band energies (4 atoms, 490 k-points, bands at 242 k-points): 10 s on 4 vCPUs (Intel Xeon).", "Together these used 12 vCPU-minutes."]}}